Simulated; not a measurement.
{"formula": "AgInTe2", "space_group": "I-42d", "property": "relaxed structure and ground state", "method": {"name": "r²SCAN", "program": "ABINIT 10.8.3", "in_general": "The crystal is relaxed with density functional theory in ABINIT, a plane-wave PAW code, using r²SCAN, a meta-GGA functional, with spin. DFT starts from a learned potential's guess (PET-MAD or PET-OMat) where that lies near the starting structure, and from the starting structure too where the guess goes far. A few collinear magnetic orders are tried wherever a moment survives, and the relaxation keeps the starting symmetry unless such an order lowers it. All this is at 0 K, for perfectly ordered crystals, without zero-point energy, spin–orbit coupling, a Hubbard U or long-range dispersion forces. ABINIT's PAW files are the JTH set, which was made with PBE.", "caveats": ["Spin–orbit coupling, which is left out, may narrow or close this gap. In our tests on 257 tellurides, pooled over methods from PBE and r²SCAN to hybrids and G₀W₀, it took 0.2 eV off the gap in the median, and up to 0.6."]}, "structure": {"cell": {"a": 6.526, "c": 12.842}, "sites": [["Ag", "4a", 0, 0, 0], ["In", "4b", 0, 0, 0.5], ["Te", "8d", 0.2474, 0.25, 0.125]], "relaxed_in": "r²SCAN", "starting_structure": "a measured one from the Crystallography Open Database", "before_relaxation": {"space_group": "I-42d", "cell": {"a": 6.467, "c": 12.633}, "sites": [["Ag", "4a", 0, 0, 0], ["In", "4b", 0, 0, 0.5], ["Te", "8d", 0.2618, 0.25, 0.125]]}}, "values": {"volume_Å3_per_atom": 34.18, "density_g_per_cm3": 5.8, "formation_energy_eV_per_atom": -0.37, "band_gap_eV": 0.52, "least_direct_gap_eV": 0.52, "magnetic_order": "none"}, "measured": ["Measured at an unlisted temperature: a = 6.467 Å and c = 12.633 Å (Kasiviswanathan et al., Journal of Materials Science Letters, 1986; COD 1509412). The relaxed volume is 3.5% larger. In the measured cell, the relaxed fractional coordinates put every atom within 0.10 Å of its measured place."], "notes_on_the_results": {"notes": ["Relaxed AgInTe₂: space group I-42d, 8 atoms in the primitive cell, 34.18 Å³ per atom, 5.80 g/cm³", "Neighbours: Ag has 4 Te at 2.80 Å [AgTe₄ tetrahedron]. In has 4 Te at 2.82 Å [InTe₄ tetrahedron]. Te has 2 Ag at 2.80 Å and 2 In at 2.82 Å.", "Formation energy: −0.370 eV per atom, from fcc Ag (space group Fm-3m), fcc In (space group Fm-3m) and trigonal Te (space group P3_121).", "Magnetism: no moments survive from a start with parallel spins.", "Band gap (r²SCAN): 0.52 eV, direct, at Γ. Spin–orbit coupling, which is left out, may narrow or close this gap. In our tests on 257 tellurides, pooled over methods from PBE and r²SCAN to hybrids and G₀W₀, it took 0.2 eV off the gap in the median, and up to 0.6."]}, "run_times": {"this_calculation": ["ABINIT, r²SCAN single point, 3 runs (8 atoms): from 1.9 min (16 k-points, spin-polarised, light settings) to 3.1 min (128 k-points) on 16 vCPUs (AMD EPYC), summing to 7.3 min.", "The learned potential PET-OMat, finite-difference Hessian to precondition DFT's relaxation (8 atoms): 9 s on 4 vCPUs (AMD EPYC).", "ABINIT, r²SCAN relaxation (8 atoms, 32 k-points, 3 steps): 7.5 min on 16 vCPUs (AMD EPYC).", "ABINIT, r²SCAN single point with band energies (8 atoms, 75 k-points, bands at 64 k-points): 4.5 min on 16 vCPUs (AMD EPYC).", "Together these used 5.1 vCPU-hours."]}}